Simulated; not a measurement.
{"formula": "KErP2S7", "space_group": "P2_1/c", "property": "infrared spectrum", "method": {"name": "r²SCAN, from the harmonic vibrations at Γ and the Born charges", "program": "our DFT code", "known_error": "In our tests of r²SCAN on 200 measured infrared and Raman lines of 41 crystals, half of the frequencies were within 1.6% and nine in ten within 7%, soft ones worst, but no intensity was compared with a measurement; none of those tests used our PAW files with 4f in the core."}, "notes": ["By symmetry, the optical modes are 33Ag + 33Bg, seen in Raman spectra alone; and 32Au + 31Bu, seen in infrared spectra alone.", "Only a few kinds of bond are examined in naming a mode's motion, so it may also stretch others.", "The lines are at their harmonic, transverse frequencies. Stability away from Γ wasn't calculated. Intensities are areas, averaged over directions and for a mole of the formula as it's written. A relative one has the largest as 100, and is null where symmetry forbids the line. Brackets give the direction of the field that is absorbed. Only the main shares of the kinetic energy are given.", "The remaining notes are on the crystal's structure and ground state.", "Er is calculated as trivalent, with its 4f electrons held in the core, so their moment and levels are left out. Its PAW file is pslibrary's, regenerated with an added f projector that was set by agreement with VASP.", "The gap in r²SCAN is usually too narrow, but the 4f levels that are left out, above all Pr's and Tb's, can really lie inside a wide gap, and make the real one narrower still."], "structure": {"cell": {"a": 9.577, "b": 12.34, "c": 8.977, "beta": 90.15}, "sites": [["K", "4e", 0.1093, 0.1901, 0.1294], ["Er", "4e", 0.3584, 0.6429, 0.6076], ["P", "4e", 0.2255, 0.6063, 0.976], ["P", "4e", 0.323, 0.0341, 0.8015], ["S", "4e", 0.1306, 0.7118, 0.1139], ["S", "4e", 0.1319, 0.5575, 0.7876], ["S", "4e", 0.1739, 0.5319, 0.4307], ["S", "4e", 0.2572, 0.0487, 0.5762], ["S", "4e", 0.3544, 0.1921, 0.8542], ["S", "4e", 0.4077, 0.6796, 0.9188], ["S", "4e", 0.5, 0.5545, 0.3211]], "relaxed_in": "r²SCAN", "starting_structure": "a calculated one from the Materials Project"}, "values": {"infrared_active_lines": 63, "strongest_line_cm-1": 469, "its_intensity_km_per_mol": 442, "total_intensity_km_per_mol": 3102, "highest_polar_longitudinal_frequency_cm-1": 641, "lines": [{"frequency_cm-1": 39, "symmetry": "Au (∥ b)", "relative_intensity": 0, "raman_active": false, "kinetic_energy": "S 57%, Er 28%"}, {"frequency_cm-1": 46, "symmetry": "Bg", "relative_intensity": null, "raman_active": true, "kinetic_energy": "Er 37%, S 35%, K 21%"}, {"frequency_cm-1": 46, "symmetry": "Ag", "relative_intensity": null, "raman_active": true, "kinetic_energy": "Er 67%, S 24%"}, {"frequency_cm-1": 57, "symmetry": "Au (∥ b)", "relative_intensity": 0, "raman_active": false, "kinetic_energy": "S 39%, Er 39%"}, {"frequency_cm-1": 58, "symmetry": "Ag", "relative_intensity": null, "raman_active": true, "kinetic_energy": "Er 47%, S 36%"}, {"frequency_cm-1": 59, "symmetry": "Bu (⊥ b)", "relative_intensity": 2, "raman_active": false, "kinetic_energy": "Er 35%, K 34%, S 29%"}, {"frequency_cm-1": 59, "symmetry": "Bg", "relative_intensity": null, "raman_active": true, "kinetic_energy": "S 46%, Er 31%, K 19%"}, {"frequency_cm-1": 65, "symmetry": "Ag", "relative_intensity": null, "raman_active": true, "kinetic_energy": "K 77%, S 16%"}, {"frequency_cm-1": 66, "symmetry": "Bu (⊥ b)", "relative_intensity": 3, "raman_active": false, "kinetic_energy": "K 41%, Er 31%, S 24%"}, {"frequency_cm-1": 66, "symmetry": "Bg", "relative_intensity": null, "raman_active": true, "kinetic_energy": "Er 56%, S 34%"}, {"frequency_cm-1": 70, "symmetry": "Au (∥ b)", "relative_intensity": 3, "raman_active": false, "kinetic_energy": "K 56%, S 29%"}, {"frequency_cm-1": 75, "symmetry": "Ag", "relative_intensity": null, "raman_active": true, "kinetic_energy": "K 40%, S 33%, Er 21%"}, {"frequency_cm-1": 77, "symmetry": "Au (∥ b)", "relative_intensity": 0, "raman_active": false, "kinetic_energy": "K 61%, Er 19%, S 18%"}, {"frequency_cm-1": 79, "symmetry": "Bg", "relative_intensity": null, "raman_active": true, "kinetic_energy": "K 51%, Er 24%, S 20%"}, {"frequency_cm-1": 80, "symmetry": "Bu (⊥ b)", "relative_intensity": 0, "raman_active": false, "kinetic_energy": "K 66%, S 18%, Er 15%"}, {"frequency_cm-1": 82, "symmetry": "Au (∥ b)", "relative_intensity": 2, "raman_active": false, "kinetic_energy": "S 39%, K 34%, Er 21%"}, {"frequency_cm-1": 84, "symmetry": "Bg", "relative_intensity": null, "raman_active": true, "kinetic_energy": "S 44%, K 36%"}, {"frequency_cm-1": 86, "symmetry": "Au (∥ b)", "relative_intensity": 0, "raman_active": false, "kinetic_energy": "S 56%, Er 23%"}, {"frequency_cm-1": 87, "symmetry": "Ag", "relative_intensity": null, "raman_active": true, "kinetic_energy": "Er 55%, S 23%"}, {"frequency_cm-1": 89, "symmetry": "Ag", "relative_intensity": null, "raman_active": true, "kinetic_energy": "K 69%, S 20%"}, {"frequency_cm-1": 92, "symmetry": "Bu (⊥ b)", "relative_intensity": 12, "raman_active": false, "kinetic_energy": "K 49%, S 36%"}, {"frequency_cm-1": 93, "symmetry": "Bg", "relative_intensity": null, "raman_active": true, "kinetic_energy": "S 39%, K 39%, Er 15%"}, {"frequency_cm-1": 97, "symmetry": "Ag", "relative_intensity": null, "raman_active": true, "kinetic_energy": "K 48%, S 38%"}, {"frequency_cm-1": 98, "symmetry": "Bg", "relative_intensity": null, "raman_active": true, "kinetic_energy": "S 65%"}, {"frequency_cm-1": 98, "symmetry": "Bu (⊥ b)", "relative_intensity": 22, "raman_active": false, "kinetic_energy": "S 45%, K 32%"}, {"frequency_cm-1": 98, "symmetry": "Au (∥ b)", "relative_intensity": 5, "raman_active": false, "kinetic_energy": "S 71%, K 18%"}, {"frequency_cm-1": 99, "symmetry": "Bg", "relative_intensity": null, "raman_active": true, "kinetic_energy": "K 48%, S 36%"}, {"frequency_cm-1": 101, "symmetry": "Bu (⊥ b)", "relative_intensity": 4, "raman_active": false, "kinetic_energy": "S 51%, K 35%"}, {"frequency_cm-1": 106, "symmetry": "Bu (⊥ b)", "relative_intensity": 9, "raman_active": false, "kinetic_energy": "S 57%, Er 26%, P 16%"}, {"frequency_cm-1": 106, "symmetry": "Ag", "relative_intensity": null, "raman_active": true, "kinetic_energy": "S 69%"}, {"frequency_cm-1": 107, "symmetry": "Au (∥ b)", "relative_intensity": 0, "raman_active": false, "kinetic_energy": "K 65%, S 24%"}, {"frequency_cm-1": 108, "symmetry": "Ag", "relative_intensity": null, "raman_active": true, "kinetic_energy": "S 75%"}, {"frequency_cm-1": 110, "symmetry": "Bg", "relative_intensity": null, "raman_active": true, "kinetic_energy": "K 54%, S 31%"}, {"frequency_cm-1": 116, "symmetry": "Bu (⊥ b)", "relative_intensity": 5, "raman_active": false, "kinetic_energy": "S 79%"}, {"frequency_cm-1": 116, "symmetry": "Ag", "relative_intensity": null, "raman_active": true, "kinetic_energy": "S 73%, P 17%", "motion": "shifts P₂S₇ groups"}, {"frequency_cm-1": 116, "symmetry": "Bg", "relative_intensity": null, "raman_active": true, "kinetic_energy": "S 65%, Er 26%"}, {"frequency_cm-1": 118, "symmetry": "Au (∥ b)", "relative_intensity": 12, "raman_active": false, "kinetic_energy": "S 50%, Er 27%"}, {"frequency_cm-1": 124, "symmetry": "Au (∥ b)", "relative_intensity": 2, "raman_active": false, "kinetic_energy": "S 81%", "motion": "turns P₂S₇ groups"}, {"frequency_cm-1": 130, "symmetry": "Au (∥ b)", "relative_intensity": 10, "raman_active": false, "kinetic_energy": "S 65%, Er 18%"}, {"frequency_cm-1": 131, "symmetry": "Bu (⊥ b)", "relative_intensity": 4, "raman_active": false, "kinetic_energy": "S 72%, Er 15%"}, {"frequency_cm-1": 132, "symmetry": "Ag", "relative_intensity": null, "raman_active": true, "kinetic_energy": "S 76%"}, {"frequency_cm-1": 133, "symmetry": "Bg", "relative_intensity": null, "raman_active": true, "kinetic_energy": "S 89%"}, {"frequency_cm-1": 133, "symmetry": "Bg", "relative_intensity": null, "raman_active": true, "kinetic_energy": "S 67%, Er 17%, P 16%"}, {"frequency_cm-1": 138, "symmetry": "Ag", "relative_intensity": null, "raman_active": true, "kinetic_energy": "S 78%"}, {"frequency_cm-1": 138, "symmetry": "Bg", "relative_intensity": null, "raman_active": true, "kinetic_energy": "S 68%, P 18%"}, {"frequency_cm-1": 138, "symmetry": "Bu (⊥ b)", "relative_intensity": 3, "raman_active": false, "kinetic_energy": "S 72%"}, {"frequency_cm-1": 141, "symmetry": "Ag", "relative_intensity": null, "raman_active": true, "kinetic_energy": "S 75%, P 17%"}, {"frequency_cm-1": 146, "symmetry": "Ag", "relative_intensity": null, "raman_active": true, "kinetic_energy": "S 78%", "motion": "bends P₂S₇ groups"}, {"frequency_cm-1": 147, "symmetry": "Bu (⊥ b)", "relative_intensity": 5, "raman_active": false, "kinetic_energy": "S 68%, P 16%"}, {"frequency_cm-1": 148, "symmetry": "Au (∥ b)", "relative_intensity": 0, "raman_active": false, "kinetic_energy": "S 82%", "motion": "bends P₂S₇ groups"}, {"frequency_cm-1": 156, "symmetry": "Au (∥ b)", "relative_intensity": 3, "raman_active": false, "kinetic_energy": "S 54%, Er 30%", "motion": "stretches Er–S"}, {"frequency_cm-1": 158, "symmetry": "Bu (⊥ b)", "relative_intensity": 7, "raman_active": false, "kinetic_energy": "S 75%", "motion": "bends P₂S₇ groups"}, {"frequency_cm-1": 161, "symmetry": "Bu (⊥ b)", "relative_intensity": 0, "raman_active": false, "kinetic_energy": "S 82%", "motion": "bends P₂S₇ groups"}, {"frequency_cm-1": 165, "symmetry": "Au (∥ b)", "relative_intensity": 0, "raman_active": false, "kinetic_energy": "S 91%", "motion": "bends P₂S₇ groups"}, {"frequency_cm-1": 166, "symmetry": "Bg", "relative_intensity": null, "raman_active": true, "kinetic_energy": "S 88%", "motion": "bends P₂S₇ groups"}, {"frequency_cm-1": 167, "symmetry": "Bg", "relative_intensity": null, "raman_active": true, "kinetic_energy": "S 79%", "motion": "bends P₂S₇ groups"}, {"frequency_cm-1": 171, "symmetry": "Ag", "relative_intensity": null, "raman_active": true, "kinetic_energy": "S 87%", "motion": "bends P₂S₇ groups"}, {"frequency_cm-1": 173, "symmetry": "Ag", "relative_intensity": null, "raman_active": true, "kinetic_energy": "S 86%", "motion": "bends P₂S₇ groups"}, {"frequency_cm-1": 173, "symmetry": "Au (∥ b)", "relative_intensity": 1, "raman_active": false, "kinetic_energy": "S 83%", "motion": "stretches Er–S"}, {"frequency_cm-1": 175, "symmetry": "Bu (⊥ b)", "relative_intensity": 5, "raman_active": false, "kinetic_energy": "S 86%", "motion": "stretches Er–S"}, {"frequency_cm-1": 177, "symmetry": "Bg", "relative_intensity": null, "raman_active": true, "kinetic_energy": "S 82%", "motion": "bends P₂S₇ groups"}, {"frequency_cm-1": 177, "symmetry": "Bu (⊥ b)", "relative_intensity": 3, "raman_active": false, "kinetic_energy": "S 87%", "motion": "bends P₂S₇ groups"}, {"frequency_cm-1": 180, "symmetry": "Bg", "relative_intensity": null, "raman_active": true, "kinetic_energy": "S 86%", "motion": "bends P₂S₇ groups"}, {"frequency_cm-1": 180, "symmetry": "Au (∥ b)", "relative_intensity": 0, "raman_active": false, "kinetic_energy": "S 88%", "motion": "bends P₂S₇ groups"}, {"frequency_cm-1": 181, "symmetry": "Ag", "relative_intensity": null, "raman_active": true, "kinetic_energy": "S 93%", "motion": "bends P₂S₇ groups"}, {"frequency_cm-1": 195, "symmetry": "Bu (⊥ b)", "relative_intensity": 3, "raman_active": false, "kinetic_energy": "S 92%", "motion": "bends P₂S₇ groups"}, {"frequency_cm-1": 199, "symmetry": "Ag", "relative_intensity": null, "raman_active": true, "kinetic_energy": "S 83%", "motion": "bends P₂S₇ groups"}, {"frequency_cm-1": 201, "symmetry": "Au (∥ b)", "relative_intensity": 0, "raman_active": false, "kinetic_energy": "S 95%", "motion": "bends P₂S₇ groups"}, {"frequency_cm-1": 208, "symmetry": "Bu (⊥ b)", "relative_intensity": 3, "raman_active": false, "kinetic_energy": "S 92%", "motion": "bends P₂S₇ groups"}, {"frequency_cm-1": 213, "symmetry": "Bg", "relative_intensity": null, "raman_active": true, "kinetic_energy": "S 86%", "motion": "bends P₂S₇ groups"}, {"frequency_cm-1": 216, "symmetry": "Au (∥ b)", "relative_intensity": 1, "raman_active": false, "kinetic_energy": "S 87%", "motion": "bends P₂S₇ groups"}, {"frequency_cm-1": 217, "symmetry": "Ag", "relative_intensity": null, "raman_active": true, "kinetic_energy": "S 94%", "motion": "bends P₂S₇ groups"}, {"frequency_cm-1": 217, "symmetry": "Bg", "relative_intensity": null, "raman_active": true, "kinetic_energy": "S 91%", "motion": "bends P₂S₇ groups"}, {"frequency_cm-1": 242, "symmetry": "Au (∥ b)", "relative_intensity": 3, "raman_active": false, "kinetic_energy": "S 84%", "motion": "bends P₂S₇ groups"}, {"frequency_cm-1": 242, "symmetry": "Bu (⊥ b)", "relative_intensity": 2, "raman_active": false, "kinetic_energy": "S 86%", "motion": "bends P₂S₇ groups"}, {"frequency_cm-1": 244, "symmetry": "Bg", "relative_intensity": null, "raman_active": true, "kinetic_energy": "S 86%", "motion": "bends P₂S₇ groups"}, {"frequency_cm-1": 252, "symmetry": "Ag", "relative_intensity": null, "raman_active": true, "kinetic_energy": "S 86%", "motion": "bends P₂S₇ groups"}, {"frequency_cm-1": 252, "symmetry": "Au (∥ b)", "relative_intensity": 3, "raman_active": false, "kinetic_energy": "S 87%", "motion": "bends P₂S₇ groups"}, {"frequency_cm-1": 256, "symmetry": "Bu (⊥ b)", "relative_intensity": 37, "raman_active": false, "kinetic_energy": "S 81%, P 19%", "motion": "bends P₂S₇ groups"}, {"frequency_cm-1": 256, "symmetry": "Bg", "relative_intensity": null, "raman_active": true, "kinetic_energy": "S 87%", "motion": "bends P₂S₇ groups"}, {"frequency_cm-1": 257, "symmetry": "Ag", "relative_intensity": null, "raman_active": true, "kinetic_energy": "S 87%", "motion": "bends P₂S₇ groups"}, {"frequency_cm-1": 260, "symmetry": "Bg", "relative_intensity": null, "raman_active": true, "kinetic_energy": "S 86%", "motion": "bends P₂S₇ groups"}, {"frequency_cm-1": 262, "symmetry": "Ag", "relative_intensity": null, "raman_active": true, "kinetic_energy": "S 84%, P 15%", "motion": "bends P₂S₇ groups"}, {"frequency_cm-1": 263, "symmetry": "Au (∥ b)", "relative_intensity": 13, "raman_active": false, "kinetic_energy": "S 84%", "motion": "bends P₂S₇ groups"}, {"frequency_cm-1": 272, "symmetry": "Bu (⊥ b)", "relative_intensity": 4, "raman_active": false, "kinetic_energy": "S 91%", "motion": "bends P₂S₇ groups"}, {"frequency_cm-1": 278, "symmetry": "Au (∥ b)", "relative_intensity": 0, "raman_active": false, "kinetic_energy": "S 84%", "motion": "bends P₂S₇ groups"}, {"frequency_cm-1": 278, "symmetry": "Bu (⊥ b)", "relative_intensity": 5, "raman_active": false, "kinetic_energy": "S 85%", "motion": "bends P₂S₇ groups"}, {"frequency_cm-1": 279, "symmetry": "Bg", "relative_intensity": null, "raman_active": true, "kinetic_energy": "S 87%", "motion": "bends P₂S₇ groups"}, {"frequency_cm-1": 279, "symmetry": "Ag", "relative_intensity": null, "raman_active": true, "kinetic_energy": "S 85%", "motion": "bends P₂S₇ groups"}, {"frequency_cm-1": 284, "symmetry": "Ag", "relative_intensity": null, "raman_active": true, "kinetic_energy": "S 90%", "motion": "bends P₂S₇ groups"}, {"frequency_cm-1": 285, "symmetry": "Bu (⊥ b)", "relative_intensity": 18, "raman_active": false, "kinetic_energy": "S 89%", "motion": "bends P₂S₇ groups"}, {"frequency_cm-1": 290, "symmetry": "Bg", "relative_intensity": null, "raman_active": true, "kinetic_energy": "S 84%, P 15%", "motion": "bends P₂S₇ groups"}, {"frequency_cm-1": 294, "symmetry": "Au (∥ b)", "relative_intensity": 3, "raman_active": false, "kinetic_energy": "S 90%", "motion": "bends P₂S₇ groups"}, {"frequency_cm-1": 305, "symmetry": "Ag", "relative_intensity": null, "raman_active": true, "kinetic_energy": "S 78%, P 22%", "motion": "bends P₂S₇ groups"}, {"frequency_cm-1": 305, "symmetry": "Bu (⊥ b)", "relative_intensity": 3, "raman_active": false, "kinetic_energy": "S 76%, P 24%", "motion": "bends P₂S₇ groups"}, {"frequency_cm-1": 309, "symmetry": "Au (∥ b)", "relative_intensity": 0, "raman_active": false, "kinetic_energy": "S 80%, P 20%", "motion": "bends P₂S₇ groups"}, {"frequency_cm-1": 310, "symmetry": "Bg", "relative_intensity": null, "raman_active": true, "kinetic_energy": "S 84%, P 16%", "motion": "bends P₂S₇ groups"}, {"frequency_cm-1": 399, "symmetry": "Ag", "relative_intensity": null, "raman_active": true, "kinetic_energy": "S 78%, P 22%", "motion": "stretches P–S antisymmetrically"}, {"frequency_cm-1": 399, "symmetry": "Bg", "relative_intensity": null, "raman_active": true, "kinetic_energy": "S 78%, P 22%", "motion": "stretches P–S antisymmetrically"}, {"frequency_cm-1": 399, "symmetry": "Au (∥ b)", "relative_intensity": 14, "raman_active": false, "kinetic_energy": "S 80%, P 20%", "motion": "stretches P–S antisymmetrically"}, {"frequency_cm-1": 402, "symmetry": "Bu (⊥ b)", "relative_intensity": 31, "raman_active": false, "kinetic_energy": "S 80%, P 19%", "motion": "stretches P–S antisymmetrically"}, {"frequency_cm-1": 409, "symmetry": "Bg", "relative_intensity": null, "raman_active": true, "kinetic_energy": "S 93%", "motion": "stretches P–S symmetrically"}, {"frequency_cm-1": 411, "symmetry": "Ag", "relative_intensity": null, "raman_active": true, "kinetic_energy": "S 93%", "motion": "stretches P–S symmetrically"}, {"frequency_cm-1": 411, "symmetry": "Bu (⊥ b)", "relative_intensity": 1, "raman_active": false, "kinetic_energy": "S 92%", "motion": "stretches P–S symmetrically"}, {"frequency_cm-1": 411, "symmetry": "Au (∥ b)", "relative_intensity": 0, "raman_active": false, "kinetic_energy": "S 92%", "motion": "stretches P–S symmetrically"}, {"frequency_cm-1": 465, "symmetry": "Ag", "relative_intensity": null, "raman_active": true, "kinetic_energy": "S 68%, P 32%", "motion": "stretches P–S"}, {"frequency_cm-1": 468, "symmetry": "Au (∥ b)", "relative_intensity": 33, "raman_active": false, "kinetic_energy": "S 67%, P 33%", "motion": "stretches P–S"}, {"frequency_cm-1": 468, "symmetry": "Bg", "relative_intensity": null, "raman_active": true, "kinetic_energy": "S 69%, P 31%", "motion": "stretches P–S"}, {"frequency_cm-1": 469, "symmetry": "Bu (⊥ b)", "relative_intensity": 100, "raman_active": false, "kinetic_energy": "S 66%, P 34%", "motion": "stretches P–S"}, {"frequency_cm-1": 531, "symmetry": "Ag", "relative_intensity": null, "raman_active": true, "kinetic_energy": "P 56%, S 44%", "motion": "stretches P–S symmetrically"}, {"frequency_cm-1": 531, "symmetry": "Bg", "relative_intensity": null, "raman_active": true, "kinetic_energy": "P 56%, S 44%", "motion": "stretches P–S symmetrically"}, {"frequency_cm-1": 534, "symmetry": "Bu (⊥ b)", "relative_intensity": 1, "raman_active": false, "kinetic_energy": "P 57%, S 43%", "motion": "stretches P–S symmetrically"}, {"frequency_cm-1": 535, "symmetry": "Au (∥ b)", "relative_intensity": 1, "raman_active": false, "kinetic_energy": "P 57%, S 43%", "motion": "stretches P–S symmetrically"}, {"frequency_cm-1": 577, "symmetry": "Ag", "relative_intensity": null, "raman_active": true, "kinetic_energy": "P 60%, S 40%", "motion": "stretches P–S antisymmetrically"}, {"frequency_cm-1": 578, "symmetry": "Bu (⊥ b)", "relative_intensity": 8, "raman_active": false, "kinetic_energy": "P 60%, S 40%", "motion": "stretches P–S antisymmetrically"}, {"frequency_cm-1": 580, "symmetry": "Au (∥ b)", "relative_intensity": 18, "raman_active": false, "kinetic_energy": "P 61%, S 39%", "motion": "stretches P–S antisymmetrically"}, {"frequency_cm-1": 581, "symmetry": "Bg", "relative_intensity": null, "raman_active": true, "kinetic_energy": "P 60%, S 40%", "motion": "stretches P–S antisymmetrically"}, {"frequency_cm-1": 590, "symmetry": "Ag", "relative_intensity": null, "raman_active": true, "kinetic_energy": "P 62%, S 37%", "motion": "stretches P–S antisymmetrically"}, {"frequency_cm-1": 591, "symmetry": "Au (∥ b)", "relative_intensity": 3, "raman_active": false, "kinetic_energy": "P 61%, S 39%", "motion": "stretches P–S antisymmetrically"}, {"frequency_cm-1": 593, "symmetry": "Bg", "relative_intensity": null, "raman_active": true, "kinetic_energy": "P 61%, S 39%", "motion": "stretches P–S antisymmetrically"}, {"frequency_cm-1": 593, "symmetry": "Au (∥ b)", "relative_intensity": 55, "raman_active": false, "kinetic_energy": "P 62%, S 38%", "motion": "stretches P–S antisymmetrically"}, {"frequency_cm-1": 596, "symmetry": "Bu (⊥ b)", "relative_intensity": 57, "raman_active": false, "kinetic_energy": "P 60%, S 40%", "motion": "stretches P–S antisymmetrically"}, {"frequency_cm-1": 598, "symmetry": "Bg", "relative_intensity": null, "raman_active": true, "kinetic_energy": "P 63%, S 37%", "motion": "stretches P–S antisymmetrically"}, {"frequency_cm-1": 601, "symmetry": "Bu (⊥ b)", "relative_intensity": 43, "raman_active": false, "kinetic_energy": "P 61%, S 39%", "motion": "stretches P–S antisymmetrically"}, {"frequency_cm-1": 606, "symmetry": "Ag", "relative_intensity": null, "raman_active": true, "kinetic_energy": "P 60%, S 39%", "motion": "stretches P–S antisymmetrically"}, {"frequency_cm-1": 618, "symmetry": "Ag", "relative_intensity": null, "raman_active": true, "kinetic_energy": "P 64%, S 36%", "motion": "stretches P–S antisymmetrically"}, {"frequency_cm-1": 629, "symmetry": "Bu (⊥ b)", "relative_intensity": 73, "raman_active": false, "kinetic_energy": "P 65%, S 35%", "motion": "stretches P–S antisymmetrically"}, {"frequency_cm-1": 629, "symmetry": "Bg", "relative_intensity": null, "raman_active": true, "kinetic_energy": "P 63%, S 37%", "motion": "stretches P–S antisymmetrically"}, {"frequency_cm-1": 630, "symmetry": "Au (∥ b)", "relative_intensity": 40, "raman_active": false, "kinetic_energy": "P 64%, S 36%", "motion": "stretches P–S antisymmetrically"}]}, "ground_state": {"method": "r²SCAN", "program": "our DFT code", "energy_above_hull_meV_per_atom": 0, "magnetic_order_without_4f_moments": "none"}, "notes_on_the_results": {"notes": ["The Born charges, as means over directions and each element's atoms, are 1.43 for K, 3.23 for Er, 2.51 for P and −1.38 for S. A line's dipole needn't follow from the mean Born charges, since their principal values run from 1.16 to 1.72 for K, from 2.08 to 3.97 for Er, from 1.50 to 3.40 for P and from −2.53 to −0.46 for S."]}, "run_times": {"this_property": ["Our DFT code, r²SCAN DFPT Γ-point phonons, permittivity and Born charges with their ground state (44 atoms, 12 k-points, 192-point k-mesh for the field's response in a reduced basis): 32 min on 32 vCPUs (Intel Xeon)."]}}